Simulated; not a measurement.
{"material": "Al0.67Sc0.33N with Ti on 4.17% of the cation sites and C on 4.17% of the anion sites, stress-free", "wanted": "its permittivity, stiffness and piezoelectric constants", "series": ["Wurtzites with 2 Ti on cation sites and 2 C on anion sites, in a cell of 48 formula units, stress-free: the host changes", "Al0.67Sc0.33N with 2 X on cation sites and 2 C on anion sites, in a cell of 48 formula units, stress-free: the element X changes", "Al0.67Sc0.33N with n Ti on cation sites and n C on anion sites, in a cell of 48 formula units, stress-free: the number n changes"], "method": "Plane-wave PAW DFT in our DFT code, at 0 K, in a neutral periodic cell of 48 formula units, Al30Sc16Ti2C2N46, with a smooth cutoff centred at 570 eV (510 in HSE06). Structures were searched with the learned potential PET-MAD, and relaxed on the forces of r²SCAN+rVV10. The cations are in one fixed quasi-random arrangement. Vacancies and guest anions are on the lowest sites that a search of the stress-free phase found. The cell's a and c are relaxed, and it keeps its hexagonal shape. Values in r²SCAN, PBEsol, LDA and HSE06 are each relaxed again in that functional, on its own lattice. Gaps are between the last filled and the first empty level on four k-points that include Γ, after a search for lower electronic states. Optical permittivities and Born charges are by perturbation theory, on k-points that our DFT code refines. The ions' harmonic response, the stiffness and the Berry phases are by finite differences on the k-point (¼, ¼, ¼), and in HSE06 on those four points.", "definitions": "Permittivities are relative and at fixed strain, stiffnesses are at fixed field, and piezoelectric constants are the proper ones. All are those of one domain, with no part from moving walls, hopping defects or a change of phase. Axis 3 is c, from a cation to the anion that it bonds along c, and the tensors are averaged about it. d33f = e33/C33 and e31f = e31 − e33·C13/C33 are a clamped film's, kt² = e33²/(e33² + ε₀·ε33·C33), and the sound speed is the longitudinal one at open circuit. The effective polar frequency is that at which one vibration with all the Born charges' strength would give the ions' part of the permittivity. The shifts are means along axis 3, for a field or a strain along it, and linearity is tested only there. Coordinations are Hoppe's effective ones.", "known_errors": ["Mean errors of r²SCAN+rVV10 against measurements at room temperature, with marks that were set beforehand: undoped wurtzites' stiffness, 5% on 15 values (mark 10%); undoped wurtzites' piezoelectric constants, 17% on 6 values (mark 20%); undoped wurtzites' static permittivity, 8% on 5 values (mark 15%); AlScN's stiffness, 5% on 14 values (mark 10%) and 8% on 6 changes with doping (mark 50%); AlScN's piezoelectric constants e, 10% on 11 values (mark 20%) and 22% on 2 changes with doping (mark 50%); AlScN's piezoelectric constants d, 13% on 7 values (mark 30%); d33 in wurtzite alloys other than AlScN, 57% on 4 values (mark 30%), which misses; their gain in d33, 37% on 6 changes with doping (mark 50%); AlN alloys' coupling, 36% on 7 values (mark 30%) and 65% on 2 changes with doping (mark 50%), which misses; AlN alloys' sound speed, 6% on 5 values (mark 7%) and 20% on 3 changes with doping (mark 50%); AlN alloys' static permittivity, 19% on 8 values (mark 20%); wurtzites' optical permittivity, 12% on 11 values (mark 10%) and 37% on 5 changes with doping (mark 50%), which misses.", "For AlN and its alloys alone, the sizes were off by these amounts: static permittivity −35 to +15% (9 values); constants e −13 to +24% (14 values); constants d −22 to +28% (9 values); coupling −4 to +94% (7 values); stiffness −16 to +14% (19 values); optical permittivity −6 to −3% (3 values).", "Most alloys' measured values are films' or resonators', and laboratories differ by up to about half, so that error may not all be the method's. Strained films, GaN's piezoelectric constants and hosts other than AlN, GaN and ZnO weren't checked against measurements.", "Against denser k-meshes, in three alloys, the semilocal permittivities, stiffnesses and e33 moved by 0.2% at most, and the shears' e by under 2%.", "In 8 polar cells VASP, along our DFT code's patterns of shifts, differed on average by 12.6% in the ions' part of ε33, 1.2% in e33 and 0.3% in C33.", "In 12 nitride alloys, the standard deviation between two or three quasi-random arrangements was 0 to 8% in e33, 1 to 12% in d33f and 0 to 5% in ε33."], "phases": {"wurtzite": {"static_permittivity_33": {"r²SCAN+rVV10": 14.09, "r²SCAN": 14.04, "PBEsol": 15.26, "LDA": 15.13, "HSE06": 13.89}, "static_permittivity_11": {"r²SCAN+rVV10": 9.94, "r²SCAN": 9.98, "PBEsol": 10.55, "LDA": 10.37, "HSE06": 9.72}, "optical_permittivity_33": {"r²SCAN+rVV10": 5.54, "r²SCAN": 5.51, "PBEsol": 6.1, "LDA": 6.06, "HSE06": 5.23}, "optical_permittivity_11": {"r²SCAN+rVV10": 5.27, "r²SCAN": 5.25, "PBEsol": 5.74, "LDA": 5.71, "HSE06": 5.0}, "e33_C_per_m2": {"r²SCAN+rVV10": 2.7, "r²SCAN": 2.58, "PBEsol": 2.91, "LDA": 3.09, "HSE06": 2.7}, "e31_C_per_m2": {"r²SCAN+rVV10": -0.74, "r²SCAN": -0.71, "PBEsol": -0.78, "LDA": -0.82, "HSE06": -0.72}, "e15_C_per_m2": {"r²SCAN+rVV10": -0.21, "r²SCAN": -0.2, "PBEsol": -0.21, "LDA": -0.22, "HSE06": -0.2}, "d33_pm_per_V": {"r²SCAN+rVV10": 25.8, "r²SCAN": 23.4, "PBEsol": 35.7, "LDA": 39.8, "HSE06": 25.8}, "d31_pm_per_V": {"r²SCAN+rVV10": -9.0, "r²SCAN": -8.2, "PBEsol": -12.3, "LDA": -13.7, "HSE06": -9.0}, "d15_pm_per_V": {"r²SCAN+rVV10": -2.0, "r²SCAN": -1.9, "PBEsol": -2.1, "LDA": -2.1, "HSE06": -1.8}, "d33f_pm_per_V": {"r²SCAN+rVV10": 13.6, "r²SCAN": 12.78, "PBEsol": 16.79, "LDA": 17.67, "HSE06": 13.69}, "e31f_C_per_m2": {"r²SCAN+rVV10": -2.56, "r²SCAN": -2.38, "PBEsol": -3.0, "LDA": -3.32, "HSE06": -2.55}, "thickness_coupling_kt2_percent": {"r²SCAN+rVV10": 22.7, "r²SCAN": 21.0, "PBEsol": 26.6, "LDA": 28.9, "HSE06": 23.1}, "C33_GPa": {"r²SCAN+rVV10": 198, "r²SCAN": 202, "PBEsol": 173, "LDA": 175, "HSE06": 197}, "C11_GPa": {"r²SCAN+rVV10": 309, "r²SCAN": 308, "PBEsol": 293, "LDA": 307, "HSE06": 312}, "C12_GPa": {"r²SCAN+rVV10": 155, "r²SCAN": 151, "PBEsol": 153, "LDA": 164, "HSE06": 153}, "C13_GPa": {"r²SCAN+rVV10": 134, "r²SCAN": 131, "PBEsol": 132, "LDA": 141, "HSE06": 133}, "C44_GPa": {"r²SCAN+rVV10": 106, "r²SCAN": 105, "PBEsol": 101, "LDA": 106, "HSE06": 108}, "sound_speed_along_c_km_per_s": {"r²SCAN+rVV10": 8.66, "r²SCAN": 8.67, "PBEsol": 8.3, "LDA": 8.37, "HSE06": 8.66}, "gap_eV": {"r²SCAN+rVV10": 3.06, "r²SCAN": 3.08, "PBEsol": 2.66, "LDA": 2.62, "HSE06": 3.88}, "lattice_constants_A": {"r²SCAN+rVV10": [3.284, 4.965], "r²SCAN": [3.286, 4.986], "PBEsol": [3.292, 4.934], "LDA": [3.27, 4.875], "HSE06": [3.285, 4.966]}, "what_explains_them_in_r²SCAN+rVV10": {"c_over_a": 1.512, "mean_u": 0.3995, "least_and_most_buckling_of_a_column_A": [0.29, 0.6], "volume_per_cation_site_A3": 23.19, "density_g_per_cm3": 3.42, "by_element": {"Al": {"coordination": 4.0, "bond_A": 1.911, "bader_charge_e": 2.49, "born_charge_11_33_e": [2.67, 2.78], "shift_against_N_pm_per_MV_per_cm": 0.28, "shift_against_N_pm_per_percent_of_strain": 1.13}, "Sc": {"coordination": 4.0, "bond_A": 2.084, "bader_charge_e": 1.88, "born_charge_11_33_e": [3.02, 3.32], "shift_against_N_pm_per_MV_per_cm": 0.48, "shift_against_N_pm_per_percent_of_strain": 2.25}, "Ti": {"coordination": 4.0, "bond_A": 1.957, "bader_charge_e": 1.94, "born_charge_11_33_e": [3.19, 3.41], "shift_against_N_pm_per_MV_per_cm": 0.39, "shift_against_N_pm_per_percent_of_strain": 2.02}, "N": {"coordination": 3.8, "bond_A": 1.95, "bader_charge_e": -2.26, "born_charge_11_33_e": [-2.8, -2.98]}, "C": {"coordination": 3.9, "bond_A": 2.019, "bader_charge_e": -2.4, "born_charge_11_33_e": [-2.94, -3.06], "shift_against_N_pm_per_MV_per_cm": -0.08, "shift_against_N_pm_per_percent_of_strain": 0.22}}, "largest_shear_stress_that_the_held_shape_leaves_GPa": 0.5, "vacancies'_and_guest_anions'_sites": [{"what": "C", "bonded_sites": ["Al", "Sc", "Sc", "Ti"], "nearest_dopant_A": 2.0}, {"what": "C", "bonded_sites": ["Al", "Al", "Al", "Ti"], "nearest_dopant_A": 2.0}], "effective_polar_frequency_11_33_per_cm": [611, 478], "ions'_part_of_the_permittivity_33": {"linear": 8.55, "between fields of ±1 MV/cm": 8.54}, "with_the_ions_clamped": {"e33_C_per_m2": -0.51, "C33_GPa": 355}, "ions'_part_of_e33_C_per_m2": {"linear": 3.2, "between strains of ±0.5%": 3.21}}}}, "changes": {"from": "AlN with Sc on 33.3% of the cation sites, stress-free", "the wurtzite phase's static permittivity along c": {"r²SCAN+rVV10": 1.16, "r²SCAN": 1.15, "PBEsol": 1.35, "LDA": 1.37, "HSE06": 1.11, "methods_agree_on_the_sign": "yes"}, "the wurtzite phase's e33, in C/m²": {"r²SCAN+rVV10": 0.18, "r²SCAN": 0.17, "PBEsol": 0.22, "LDA": 0.24, "HSE06": 0.17, "methods_agree_on_the_sign": "yes"}, "the wurtzite phase's d33 with its plane clamped, in pm/V": {"r²SCAN+rVV10": 1.54, "r²SCAN": 1.46, "PBEsol": 2.27, "LDA": 2.38, "HSE06": 1.52, "methods_agree_on_the_sign": "yes"}, "the wurtzite phase's thickness coupling kt², in %": {"r²SCAN+rVV10": 1.7, "r²SCAN": 1.7, "PBEsol": 2.6, "LDA": 2.5, "HSE06": 1.7, "methods_agree_on_the_sign": "yes"}, "the wurtzite phase's C33, in GPa": {"r²SCAN+rVV10": -11, "r²SCAN": -11, "PBEsol": -12, "LDA": -12, "HSE06": -11, "methods_agree_on_the_sign": "yes"}}, "r²SCAN+rVV10_structure_of_the_wurtzite_phase": {"cell_A": [[9.853, 0.0, 0.0], [0.0, 11.378, 0.0], [0.0, 0.0, 9.93]], "fractional_positions": {"Al": "0.9999 0.0106 0.0028; 0.1672 0.2430 0.0029; 0.9981 0.1614 0.2528; 0.9944 0.0074 0.5055; 0.1532 0.2536 0.5026; 0.9978 0.1672 0.7541; 0.1660 0.4089 0.7583; 0.1584 0.9280 0.2580; 0.9911 0.4948 0.5136; 0.9956 0.6739 0.7501; 0.1607 0.9221 0.7506; 0.3338 0.1697 0.2633; 0.5070 0.4071 0.2602; 0.5112 0.2483 0.5008; 0.3408 0.4958 0.0089; 0.5015 0.7467 0.9981; 0.5100 0.9197 0.2592; 0.5130 0.7509 0.5078; 0.5045 0.9123 0.7478; 0.8332 0.2447 0.0005; 0.6696 0.1607 0.2584; 0.6736 0.9975 0.5056; 0.8326 0.2447 0.5045; 0.6735 0.1610 0.7492; 0.6590 0.4981 0.0000; 0.8373 0.9240 0.2595; 0.6727 0.5033 0.5043; 0.8281 0.7520 0.5089; 0.6711 0.6716 0.7548; 0.8391 0.9237 0.7481", "Sc": "0.1599 0.4104 0.2341; 0.9973 0.4978 0.9721; 0.1654 0.7572 0.9993; 0.1581 0.7555 0.4869; 0.3342 0.9991 0.0048; 0.5022 0.2525 0.0008; 0.3379 0.9996 0.4854; 0.3311 0.1643 0.7343; 0.5024 0.4169 0.7401; 0.3428 0.6691 0.2449; 0.3291 0.4924 0.4861; 0.3316 0.6668 0.7421; 0.6695 0.9994 0.9958; 0.8286 0.4095 0.2510; 0.8323 0.7593 0.9902; 0.6673 0.6683 0.2448", "Ti": "0.9897 0.6676 0.2528; 0.8264 0.4115 0.7432", "N": "0.9966 0.0041 0.1957; 0.1658 0.2300 0.1950; 0.9940 0.1676 0.4447; 0.1417 0.4116 0.4435; 0.0000 0.0068 0.6951; 0.1493 0.2529 0.6933; 0.9999 0.1730 0.9459; 0.1836 0.4063 0.9587; 0.9888 0.5082 0.1852; 0.9778 0.6562 0.4518; 0.1501 0.9330 0.4464; 0.1527 0.7604 0.7048; 0.9987 0.6722 0.9401; 0.1548 0.9321 0.9422; 0.3387 0.0036 0.2268; 0.5035 0.2436 0.2143; 0.3315 0.1863 0.4586; 0.5200 0.4107 0.4541; 0.3350 0.9840 0.6985; 0.5181 0.2410 0.6921; 0.3266 0.1698 0.9438; 0.4989 0.4256 0.9471; 0.3479 0.4867 0.2084; 0.5064 0.7683 0.1871; 0.3487 0.6744 0.4611; 0.5220 0.9092 0.4486; 0.3187 0.4894 0.6933; 0.5163 0.7528 0.6970; 0.3420 0.6578 0.9626; 0.5007 0.9027 0.9370; 0.6708 0.0011 0.2077; 0.8330 0.2341 0.1926; 0.6715 0.1613 0.4500; 0.8291 0.4108 0.4656; 0.6699 0.9984 0.6994; 0.8344 0.2400 0.6949; 0.6768 0.1703 0.9381; 0.8123 0.4055 0.9416; 0.6548 0.4911 0.1911; 0.8387 0.7657 0.2012; 0.6706 0.6657 0.4548; 0.8369 0.9173 0.4531; 0.6766 0.5139 0.6945; 0.8320 0.7578 0.7042; 0.6588 0.6590 0.9484; 0.8488 0.9315 0.9363", "C": "0.1540 0.7568 0.2227; 0.9962 0.4992 0.7194"}}, "run_times": ["one phase's search with PET-MAD, and its r²SCAN+rVV10 relaxations in our DFT code, 2 runs (96 atoms): 952 to 2,441 s each on 8 vCPUs (Intel Xeon).", "r²SCAN+rVV10 relaxations and responses to fields and strains, for 1 phase, in our DFT code (96 atoms): 680 s on 16 vCPUs (AMD EPYC).", "the phases relaxed again in r²SCAN, in our DFT code, with steps from PET-MAD (96 atoms): 54 s on 8 vCPUs (Intel Xeon).", "r²SCAN relaxations and responses to fields and strains, for 1 phase, in our DFT code (96 atoms): 388 s on 16 vCPUs (AMD EPYC).", "the phases relaxed again in PBEsol, in our DFT code, with steps from PET-MAD (96 atoms): 44 s on 8 vCPUs (AMD EPYC).", "PBEsol relaxations and responses to fields and strains, for 1 phase, in our DFT code (96 atoms): 482 s on 16 vCPUs (AMD EPYC).", "the phases relaxed again in LDA, in our DFT code, with steps from PET-MAD (96 atoms): 43 s on 8 vCPUs (AMD EPYC).", "LDA relaxations and responses to fields and strains, for 1 phase, in our DFT code (96 atoms): 253 s on 16 vCPUs (AMD EPYC).", "HSE06 relaxations and responses to fields and strains, for 1 phase, in our DFT code (96 atoms): 8,575 s on 16 vCPUs (Intel Xeon)."]}